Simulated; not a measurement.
{"formula": "PtS", "space_group": "P4_2/mmc", "property": "effective masses", "method": {"name": "r²SCAN without spin–orbit coupling or phonons, as the bare bands' conductivity masses, averaged over each edge's carriers at 300 K", "program": "The DFT code and BoltzTraP2 26.3.1"}, "notes": ["A carrier's mass is the harmonic mean over directions.", "The distance to the next band is the least at one k-point, among the states within 0.1 eV of the edge.", "Spin–orbit coupling on its heavy atoms can change the masses markedly.", "Spin–orbit coupling splits a degenerate valence top, and can make the holes' density-of-states mass lighter.", "Coordinates of k are in the reciprocal axes of the conventional cell."], "caution": "Some of these results are doubtful; see the notes after them.", "structure": {"cell": {"a": 3.495, "c": 6.112}, "sites": [["Pt", "2c", 0, 0.5, 0], ["S", "2e", 0, 0, 0.25]], "relaxed_in": "r²SCAN", "starting_structure": "a measured one from the Crystallography Open Database"}, "values": {"electron_mass_mₑ": 0.98, "electron_masses_by_direction_mₑ": {"in the ab plane": 1.2, "along c": 0.7}, "electron_density_of_states_mass_mₑ": 1.1, "effective_density_of_conduction_states_at_300_K_per_cm3": 2.9e+19, "conduction_bottom_at": "M", "distance_to_the_next_conduction_band_eV": 0.91, "hole_mass_mₑ": 0.83, "hole_masses_by_direction_mₑ": {"in the ab plane": 0.62, "along c": 2.8}, "hole_density_of_states_mass_mₑ": 3.2, "effective_density_of_valence_states_at_300_K_per_cm3": 1.4e+20, "valence_top_at": "M", "distance_to_the_next_valence_band_eV": 0.0}, "ground_state": {"method": "r²SCAN", "program": "dft", "energy_above_hull_meV_per_atom": 0, "magnetic_order": "none"}, "notes_on_the_results": {"notes": ["Two bands meet at the valence top.", "HSE06 puts the conduction bottom near k = (0.26, 0, 0.5), so the electrons' masses may differ from these.", "The gap of these bands, 0.79 eV, is well under HSE06's with spin–orbit coupling, 1.48, so their edges may be other states than the real ones, or have other shapes.", "The remaining notes are on the crystal's structure and ground state.", "Learned potentials relaxed some other structures of this formula and put them higher, and DFT didn't calculate them, so one may still be lower.", "At its size, the gap in r²SCAN is typically 20 to 40% too narrow, by our tests, and can be under half the real one."], "on_the_method": {"known_error": "These bands' gap is far from HSE06's, which our tests don't cover, and a light band's mass can then be off by a factor of two or more."}}, "run_times": {"this_property": ["r²SCAN single point with band energies, 7 runs (4 atoms, 294 k-points): from 2 s (bands at 1 k-point) to 5 s (bands at 320 k-points) on 4 vCPUs (AMD EPYC), summing to 26 s.", "BoltzTraP2, band interpolation and Boltzmann transport (4 atoms, 3 bands, 809 irreducible k-points): 55 s on 4 vCPUs (AMD EPYC).", "Together these used 5.4 vCPU-minutes."]}}